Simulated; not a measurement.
{"formula": "CsCoPu2S4", "space_group": "Cmcm", "property": "band gap", "method": {"name": "HSE06, without phonons or spin–orbit coupling", "program": "dft", "known_error": "We have no test on such magnets, and in our tests on four magnetic dioxides of actinides HSE06 missed the measured gap by 0.3 eV on average."}, "notes": ["Whether the gap is direct is judged in the zone of the magnetic cell, which is twice as large as the crystal's primitive cell and folds its bands.", "HSE06 can open a false gap in a magnetic chalcogenide, pnictide or intermetallic compound of V, Cr, Fe, Co or Ni that is really a metal, or make a real gap far too wide: in one of our tests three times the measured one.", "HSE06 with spin–orbit coupling isn't set up here for magnets.", "Spin–orbit coupling, which is left out, splits a partly filled f shell, and may change this gap markedly.", "The remaining notes are on the crystal's structure and ground state.", "A partly filled 5f shell has several states in r²SCAN, and a calculation can end in one that is up to 0.1 eV per atom above the lowest, with another gap and another ranking of the magnetic orders. In our tests, r²SCAN's volumes for metals with moments on plutonium ran from 6% too small to 10% too large.", "The ground state's moments on plutonium are the spins alone, without the orbital moments that spin–orbit coupling brings. The real moments on plutonium, and their order, may be quite different, and in many such metals they vanish.", "DFT can miss strong correlation in the 5f bands of plutonium, so the real states at the Fermi level may be quite different.", "Without a U, r²SCAN can turn an insulating sulfide or selenide with moments into a metal, as r²SCAN did GaV₄S₈ in our tests, though most such metals had no gap in HSE06 either.", "r²SCAN can give a metal moments that are too large, or that the real one lacks, and can choose the wrong order.", "r²SCAN puts the magnetic metals Cr, Fe and Co too low in energy beside many of their compounds, so this crystal's energy above the hull may be too high."], "values": {"band_gap_eV": 0.7, "gap_type": "direct", "least_direct_gap_eV": 0.7, "band_gap_with_spin_orbit_eV": null}, "structure": {"cell": {"a": 4.055, "b": 14.46, "c": 13.829}, "sites": [["Cs", "4c", 0, 0.1055, 0.25], ["Co", "4c", 0, 0.8378, 0.25], ["Pu", "8f", 0, 0.3666, 0.0559], ["S", "4a", 0, 0, 0], ["S", "4c", 0, 0.4155, 0.25], ["S", "8f", 0, 0.2529, 0.6104]], "relaxed_in": "r²SCAN", "starting_structure": "a calculated one from the Alexandria database"}, "ground_state": {"method": "r²SCAN", "program": "dft", "energy_above_hull_meV_per_atom": 16, "band_gap_eV": 0.0, "band_gap_with_spin_orbit_eV": 0.0, "magnetic_order": "antiferromagnetic"}, "notes_on_the_results": {"notes": ["The structure was relaxed as a metal's, since r²SCAN leaves it no gap."]}, "run_times": {"this_property": ["HSE06 single point with band energies, 3 runs (32 atoms, 10 k-points, spin-polarised): from 15 min to 36 min (both of those: bands at 7 k-points) on 32 vCPUs (Intel Xeon), summing to 83 min.", "PBEsol+U single point, 2 runs (32 atoms, 4 k-points, spin-polarised): 39 s to 1.7 min each on 4 vCPUs (Intel Xeon).", "PBEsol+U search for the lowest filling of the orbitals (32 atoms, 4 k-points, spin-polarised, light settings): 8.5 min on 4 vCPUs (Intel Xeon).", "Together these used 45 vCPU-hours."]}}